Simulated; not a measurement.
{"formula": "MgV4O8", "space_group": "Cm", "property": "band gap and magnetic moments under pressure", "method": {"name": "r²SCAN+U (U = 1 eV on V), from cells of slightly less and more volume with the shape and atoms relaxed, at 0 K", "program": "dft", "known_error": "In our tests of r²SCAN on nine mostly stiff crystals without moments, the gap's dE/d ln V was on average 1.0 eV from the measured one and its dE/dP 7 meV per GPa, though a soft crystal's error per GPa can be many times that, and those tests say nothing of a magnet's slopes."}, "notes": ["The remaining notes are on the crystal's structure and ground state.", "In our tests on oxides, the gap in r²SCAN with a U missed measured ones by 0.5 eV on average, and was about as often too wide as too narrow.", "r²SCAN+U can choose the wrong magnetic order, or give one to a crystal that really has none."], "caution": "The crystal's structure or ground state is in some doubt; see the notes after the results.", "values": {"gap_slope_with_pressure_meV_per_GPa": -11.9, "gap_slope_with_log_volume_eV": 1.6, "least_direct_gap_slope_with_log_volume_eV": 2.21, "log_moment_slope_with_log_volume": 0.21, "hydrostatic_bulk_modulus_GPa": 134}, "structure": {"cell": {"a": 14.229, "b": 2.949, "c": 9.357, "beta": 130.42}, "sites": [["Mg", "2a", 0, 0, 0], ["V", "2a", 0.0178, 0, 0.7067], ["V", "2a", 0.2921, 0, 0.6288], ["V", "2a", 0.5064, 0, 0.3624], ["V", "2a", 0.8087, 0, -0.0021], ["O", "2a", 0.1303, 0, 0.454], ["O", "2a", 0.2014, 0, 0.9059], ["O", "2a", 0.4545, 0, 0.1014], ["O", "2a", 0.5038, 0, 0.854], ["O", "2a", 0.5192, 0, 0.5756], ["O", "2a", 0.8118, 0, 0.7912], ["O", "2a", 0.8349, 0, 0.551], ["O", "2a", 0.8808, 0, 0.2386]], "relaxed_in": "r²SCAN+U (U = 1 eV on V)", "starting_structure": "a calculated one from the Materials Project"}, "ground_state": {"method": "r²SCAN+U", "program": "dft", "energy_above_hull_meV_per_atom": 95, "band_gap_eV": 0.1, "magnetic_order": "ferromagnetic"}, "notes_on_the_results": {"notes": ["With 1% less and more volume (steps of 0.01 in ln V), and the shape and atoms relaxed, in the same magnetic order, the pressure changes by +1.36 and −1.32 GPa, which is a bulk modulus of 134 GPa. Each 1% of volume changes a by 0.42%, b by 0.18% and c by 0.42%, and the angles too.", "The r²SCAN+U gap changes by −15 meV when squeezed and by +17 meV when stretched, so dE/d ln V is 1.60 eV and dE/dP is −11.9 meV per GPa.", "The least direct gap changes by −21 meV when squeezed and by +23 meV when stretched, so its dE/d ln V is 2.21 eV and its dE/dP is −16.5 meV per GPa.", "The integral of the spin density's size, which is 0.53 μB per atom, changes by −0.21% when squeezed and by +0.21% when stretched, so d ln m/d ln V is 0.21. The net moment doesn't change.", "The remaining notes are on the crystal's structure and ground state.", "Another structure of this formula, one from the Materials Project in space group C2/m, lies 28 meV per atom below the crystal."]}, "run_times": {"this_property": ["r²SCAN+U relaxation in a fixed cell, 7 runs (13 atoms, 300 k-points, spin-polarised): from 31 s (2 steps) to 82 s (7 steps) on 16 vCPUs (AMD EPYC), summing to 6.7 min.", "r²SCAN+U single point with band energies, 3 runs (13 atoms, 300 k-points, spin-polarised): from 29 s (bands at 244 k-points) to 48 s (bands at 427 k-points) on 16 vCPUs (AMD EPYC), summing to 1.9 min.", "Together these used 2.3 vCPU-hours."]}}